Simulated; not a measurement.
{"material": "amorphous SiO₂/largely crystalline HfO₂ with an oxide layer of Sn", "family": "dipole layers between amorphous silica and largely crystalline hafnia", "design": {"dopant": "Sn", "codopant": null, "share": 50}, "added_cations_1e14_per_cm2": {"Sn": 7.26}, "method": "Learned potentials made this structure. NEP89 quenched the two films, and PET-MAD relaxed them, and then, with every mass set to 25 u, melted the middle of the stack at 5000 K, held it at 3200 K for 4.5 ps, cooled it to 1400 K in 9 ps and then to 100 K, and relaxed it. r²SCAN at 500 eV (PAW, Γ point, dipole correction) then relaxed it for up to 12 steps, towards 0.12 eV/Å. Atoms tagged 0 stayed where the potentials put them, and those tagged 2 moved as one body. The undoped stacks' and crystalline oxides' values were calculated beforehand in the DFT code, with the same PAW files. A threshold shift is the vacuum step of a blank, which is the same stack with a layer of HfO₂, less this stack's.", "check_against_measurements": "This method missed its check: for six elements, differences between mean shifts were 0.32 V off, where 0.25 was allowed and predicting no change gives 0.44. That supports a large change's direction, and not its size. The other quantities are unchecked. No measured shift was compared for Sn.", "limits": "There is no silicon channel, gate metal or fixed charge, and the layer was put at the interface by hand. The potentials have no explicit long-range electrostatics. PET-MAD's energies favour large dipoles more than r²SCAN's do, so it probably exaggerates differences between layers. The slab's free faces can set its gap. The melt's height is fixed by an assumed volume for each oxide, which the added thickness mostly repeats.", "note": "This is one small glass. Its step scatters from glass to glass by 0.6 to 1.2 V, depending on the layer, so only the mean of many is a prediction. A state's shares are as the DFT code divides it among the atoms, and another division would give other shares.", "zero_of_the_shifts": "The blank only adds HfO₂ to HfO₂, which should shift nothing, yet its vacuum step lies 0.26 ± 0.05 V from that of the stack with no layer, for an unknown cause. So the zero of these shifts is unsure by about that much, and those from the blank were mostly more negative than the measured ones. This layer's mean shift is negative from the blank and positive from the stack with no layer, so the calculation doesn't show which way it moves a threshold.", "threshold_shift_of_all_cells_V": {"mean": -0.005, "standard_error": 0.066, "cells": 121, "mean_from_the_stack_with_no_layer": 0.246}, "r2SCAN": {"vacuum_step_hafnia_less_silica_eV": -1.716, "slab_gap_eV": 3.118, "highest_filled_state_shares": {"Si": 0.02, "O": 0.96, "Hf": 0.0, "Sn": 0.01}, "lowest_empty_state_shares": {"Si": 0.05, "O": 0.58, "Hf": 0.02, "Sn": 0.34}, "threshold_shift_V": 1.094, "largest_force_left_eV_per_angstrom": 0.083, "dopants": {"Sn": {"effective_coordination_number": 4.85, "oxygen_bond_angstrom": 2.014, "share_of_its_oxygens_on_Si": 0.67, "share_of_its_oxygens_on_Hf": 0.2}}, "Si_O_Si_bridges": 36, "oxygens_on_one_Si": 24, "O_O_bonds": 0}, "structure_from_the_learned_potentials": {"cell_angstrom": [10.5, 10.5, 30.0], "elements": "Si O O Si Si O O O O Si O O O Si O Si O Si O O O O Si O Si Si Si Si O O Si O O O Si Si Si Si O O O O Si O O O Si O O O O O O O O Si O O O O O O O O O Si O Si O Si O Si O O O Hf O O Hf O Hf Hf Hf O O Hf Hf O Hf O O O Hf O Hf O O O O O Hf Hf O O Hf O Hf O O O O O O Hf Hf O O Hf O O O O O Hf O Hf O O O Hf O Hf O O O Hf Hf O O Hf O O O O Sn Sn O O Sn O O O Sn O O Sn Sn O O O O Sn O O O O O Sn", "tags": "011110101110101011011100011100110011010010000101001111111101111000100001212211212121211222211211112122212211112111122122121122222212211212112121111111111111111111111111", "positions_angstrom": [[6.169, 8.598, 8.762], [1.756, 0.956, 13.724], [10.484, 5.186, 10.711], [0.044, 10.04, 10.786], [8.436, 7.417, 16.989], [3.147, 6.063, 7.002], [7.35, 2.958, 15.138], [7.966, 6.501, 6.259], [4.361, 6.745, 12.159], [9.92, 7.796, 12.22], [6.164, 5.01, 14.145], [3.481, 0.656, 8.422], [6.398, 2.575, 12.683], [1.668, 5.991, 7.692], [9.387, 0.598, 10.343], [1.436, 3.488, 6.393], [1.902, 3.577, 14.105], [0.172, 2.018, 17.482], [7.749, 8.847, 8.953], [2.026, 4.597, 16.563], [5.264, 1.242, 10.448], [1.534, 0.022, 11.07], [9.06, 3.06, 6.739], [9.16, 4.525, 7.383], [2.323, 1.757, 8.61], [2.739, 3.504, 11.069], [7.029, 3.712, 13.739], [1.292, 6.066, 10.598], [2.502, 4.258, 5.38], [5.231, 5.897, 5.602], [8.989, 8.007, 9.547], [9.399, 1.724, 16.574], [0.892, 1.212, 9.131], [1.892, 6.64, 9.172], [4.958, 8.161, 11.593], [0.037, 7.194, 14.977], [6.396, 6.218, 6.746], [1.162, 2.377, 13.328], [6.425, 4.864, 7.683], [9.197, 1.808, 7.772], [8.834, 7.418, 11.076], [5.918, 7.503, 7.602], [6.14, 3.351, 7.106], [2.119, 2.193, 7.057], [5.834, 2.175, 8.176], [2.848, 2.994, 9.544], [3.899, 4.96, 6.03], [5.673, 7.941, 10.152], [10.445, 3.09, 5.798], [4.702, 3.563, 6.357], [3.756, 9.162, 11.237], [4.041, 3.085, 11.881], [2.51, 5.133, 11.247], [1.426, 2.809, 11.716], [5.975, 8.746, 12.734], [5.147, 1.878, 11.952], [2.683, 8.56, 13.719], [9.352, 3.067, 9.944], [7.493, 2.953, 6.224], [3.67, 5.409, 14.681], [10.086, 9.393, 12.217], [1.029, 7.227, 11.758], [3.809, 10.376, 15.247], [9.209, 6.753, 8.59], [0.376, 6.528, 6.772], [5.028, 0.92, 8.84], [10.369, 8.875, 9.63], [9.854, 1.72, 9.255], [5.696, 10.062, 8.34], [9.309, 6.097, 7.142], [1.32, 4.409, 7.753], [2.864, 4.076, 15.304], [7.371, 10.149, 22.802], [7.35, 3.911, 19.042], [2.117, 2.413, 24.568], [5.621, 3.785, 23.092], [3.634, 1.019, 18.786], [2.542, 7.341, 17.297], [3.873, 6.368, 24.195], [2.167, 8.447, 20.872], [2.121, 3.783, 23.095], [5.621, 10.442, 18.875], [9.12, 9.035, 23.095], [2.321, 10.117, 17.209], [5.624, 5.223, 24.619], [7.41, 2.292, 20.386], [0.255, 7.494, 20.511], [7.37, 7.623, 22.611], [0.373, 6.37, 24.195], [0.368, 7.622, 22.611], [9.121, 7.664, 24.568], [5.716, 8.778, 21.09], [2.149, 9.963, 19.204], [5.623, 10.473, 24.618], [2.335, 5.65, 18.134], [10.424, 3.268, 18.614], [9.064, 6.266, 20.795], [9.186, 3.596, 20.919], [2.118, 7.663, 24.57], [5.512, 0.946, 17.089], [2.12, 9.034, 23.096], [7.373, 6.37, 24.194], [3.866, 7.622, 22.612], [7.168, 9.116, 19.15], [0.371, 1.12, 24.193], [0.371, 10.148, 22.805], [0.358, 2.158, 20.497], [4.063, 9.035, 19.095], [9.061, 1.059, 20.583], [0.593, 5.925, 19.205], [0.367, 2.372, 22.609], [4.636, 7.967, 15.316], [0.314, 0.85, 18.684], [9.198, 4.914, 19.294], [7.415, 7.604, 20.469], [9.121, 10.473, 24.618], [3.864, 2.372, 22.609], [5.368, 4.778, 19.145], [0.373, 4.899, 22.805], [2.122, 10.472, 24.619], [2.007, 3.429, 20.957], [5.618, 2.415, 24.564], [5.684, 1.141, 20.417], [4.125, 7.638, 20.543], [2.124, 5.222, 24.62], [3.871, 1.121, 24.193], [9.118, 2.415, 24.564], [3.871, 4.898, 22.805], [5.619, 7.664, 24.566], [9.121, 3.786, 23.093], [7.598, 1.056, 18.483], [7.372, 1.121, 24.191], [3.87, 10.148, 22.805], [7.1, 7.279, 16.115], [3.531, 5.952, 19.727], [5.62, 9.036, 23.094], [3.704, 2.334, 20.424], [7.366, 2.374, 22.608], [1.997, 0.884, 20.67], [9.079, 10.007, 19.007], [9.122, 5.223, 24.618], [9.145, 8.83, 20.873], [7.372, 4.9, 22.803], [8.243, 6.602, 18.45], [9.61, 3.723, 11.741], [2.752, 10.21, 12.559], [9.528, 7.301, 13.677], [8.871, 8.947, 17.302], [5.534, 6.172, 15.565], [9.656, 6.6, 16.221], [1.202, 6.203, 14.407], [3.801, 3.582, 18.873], [7.436, 1.406, 16.331], [3.966, 2.952, 15.684], [7.165, 10.415, 15.062], [2.629, 8.711, 15.831], [5.51, 9.668, 14.408], [5.531, 3.568, 20.935], [4.569, 0.691, 12.923], [5.02, 5.495, 17.333], [0.678, 8.59, 15.433], [3.436, 1.327, 16.692], [1.551, 2.099, 16.71], [10.062, 2.53, 13.271], [5.882, 6.373, 20.284], [8.175, 4.425, 12.814], [0.387, 8.88, 19.099], [2.767, 6.586, 13.265]]}, "structure_after_r2SCAN": {"cell_angstrom": [10.5, 10.5, 30.0], "elements": "Si O O Si Si O O O O Si O O O Si O Si O Si O O O O Si O Si Si Si Si O O Si O O O Si Si Si Si O O O O Si O O O Si O O O O O O O O Si O O O O O O O O O Si O Si O Si O Si O O O Hf O O Hf O Hf Hf Hf O O Hf Hf O Hf O O O Hf O Hf O O O O O Hf Hf O O Hf O Hf O O O O O O Hf Hf O O Hf O O O O O Hf O Hf O O O Hf O Hf O O O Hf Hf O O Hf O O O O Sn Sn O O Sn O O O Sn O O Sn Sn O O O O Sn O O O O O Sn", "tags": "011110101110101011011100011100110011010010000101001111111101111000100001212211212121211222211211112122212211112111122122121122222212211212112121111111111111111111111111", "positions_angstrom": [[6.169, 8.598, 8.762], [1.815, 0.889, 13.697], [10.508, 5.166, 10.714], [0.05, 10.033, 10.793], [8.578, 7.36, 16.889], [3.147, 6.063, 7.002], [7.446, 2.95, 15.115], [7.966, 6.501, 6.259], [4.443, 6.674, 12.131], [9.937, 7.781, 12.207], [6.218, 4.961, 14.061], [3.481, 0.656, 8.422], [6.443, 2.525, 12.67], [1.668, 5.991, 7.692], [9.406, 0.615, 10.37], [1.436, 3.488, 6.393], [2.081, 3.506, 14.028], [0.315, 1.97, 17.359], [7.749, 8.847, 8.953], [2.147, 4.509, 16.507], [5.276, 1.231, 10.437], [1.556, -0.023, 11.071], [9.06, 3.06, 6.739], [9.16, 4.525, 7.383], [2.323, 1.757, 8.61], [2.779, 3.495, 11.058], [7.095, 3.664, 13.697], [1.296, 6.067, 10.591], [2.502, 4.258, 5.38], [5.231, 5.897, 5.602], [8.984, 8.005, 9.547], [9.533, 1.584, 16.492], [0.892, 1.212, 9.131], [1.892, 6.64, 9.172], [5.007, 8.099, 11.569], [0.146, 7.055, 14.911], [6.396, 6.218, 6.746], [1.254, 2.326, 13.311], [6.425, 4.864, 7.683], [9.197, 1.808, 7.772], [8.842, 7.407, 11.072], [5.918, 7.503, 7.602], [6.14, 3.351, 7.106], [2.119, 2.193, 7.057], [5.834, 2.175, 8.176], [2.864, 3.004, 9.527], [3.899, 4.96, 6.03], [5.702, 7.892, 10.128], [10.445, 3.09, 5.798], [4.702, 3.563, 6.357], [3.792, 9.09, 11.22], [4.088, 3.084, 11.862], [2.517, 5.128, 11.268], [1.477, 2.763, 11.689], [6.044, 8.693, 12.683], [5.175, 1.859, 11.938], [2.78, 8.442, 13.685], [9.361, 3.072, 9.937], [7.493, 2.953, 6.224], [3.759, 5.393, 14.663], [10.08, 9.378, 12.217], [1.037, 7.241, 11.721], [3.894, 10.3, 15.153], [9.209, 6.753, 8.59], [0.376, 6.528, 6.772], [5.028, 0.92, 8.84], [10.356, 8.887, 9.624], [9.854, 1.72, 9.255], [5.696, 10.062, 8.34], [9.309, 6.097, 7.142], [1.32, 4.409, 7.753], [3.005, 4.017, 15.251], [7.528, 10.134, 22.68], [7.51, 3.896, 18.941], [2.275, 2.399, 24.445], [5.779, 3.77, 22.97], [3.767, 1.017, 18.664], [2.73, 7.212, 17.262], [4.03, 6.354, 24.073], [2.316, 8.438, 20.753], [2.278, 3.769, 22.972], [5.763, 10.403, 18.783], [9.278, 9.02, 22.972], [2.448, 10.034, 17.124], [5.781, 5.208, 24.496], [7.568, 2.267, 20.258], [0.41, 7.471, 20.393], [7.527, 7.608, 22.488], [0.53, 6.355, 24.073], [0.526, 7.607, 22.488], [9.278, 7.65, 24.446], [5.873, 8.782, 20.961], [2.291, 9.939, 19.111], [5.78, 10.459, 24.495], [2.505, 5.515, 18.103], [10.565, 3.238, 18.461], [9.218, 6.248, 20.689], [9.358, 3.582, 20.795], [2.276, 7.649, 24.448], [5.644, 0.833, 16.96], [2.278, 9.019, 22.974], [7.53, 6.355, 24.072], [4.023, 7.607, 22.489], [7.333, 9.12, 19.034], [0.529, 1.106, 24.07], [0.528, 10.133, 22.682], [0.512, 2.143, 20.378], [4.21, 9.022, 18.987], [9.214, 1.048, 20.453], [0.757, 5.881, 19.131], [0.525, 2.357, 22.486], [4.795, 7.949, 15.307], [0.492, 0.834, 18.588], [9.354, 4.902, 19.182], [7.58, 7.597, 20.35], [9.278, 10.458, 24.496], [4.022, 2.357, 22.487], [5.536, 4.772, 19.064], [0.53, 4.884, 22.683], [2.279, 10.458, 24.496], [2.148, 3.43, 20.824], [5.776, 2.4, 24.441], [5.826, 1.141, 20.295], [4.286, 7.625, 20.43], [2.281, 5.207, 24.497], [4.029, 1.106, 24.071], [9.276, 2.4, 24.442], [4.029, 4.884, 22.682], [5.776, 7.65, 24.444], [9.279, 3.771, 22.97], [7.718, 1.054, 18.373], [7.529, 1.107, 24.069], [4.028, 10.133, 22.682], [7.262, 7.21, 15.994], [3.71, 5.918, 19.673], [5.778, 9.021, 22.972], [3.847, 2.33, 20.3], [7.524, 2.359, 22.485], [2.158, 0.875, 20.574], [9.24, 9.982, 18.857], [9.28, 5.209, 24.496], [9.303, 8.819, 20.741], [7.53, 4.886, 22.68], [8.375, 6.6, 18.372], [9.694, 3.675, 11.737], [2.794, 10.124, 12.543], [9.586, 7.258, 13.667], [9.016, 8.896, 17.174], [5.663, 6.142, 15.484], [9.783, 6.474, 16.176], [1.23, 6.028, 14.251], [3.924, 3.601, 18.764], [7.565, 1.342, 16.224], [4.117, 2.9, 15.626], [7.292, 10.39, 14.918], [2.774, 8.588, 15.798], [5.611, 9.639, 14.335], [5.674, 3.557, 20.814], [4.609, 0.652, 12.882], [5.199, 5.451, 17.251], [0.835, 8.41, 15.406], [3.559, 1.248, 16.571], [1.672, 2.006, 16.544], [10.159, 2.527, 13.3], [6.046, 6.38, 20.164], [8.243, 4.366, 12.777], [0.534, 8.848, 18.974], [2.83, 6.476, 13.191]]}, "run_times": ["melt and quench of 2 cells with the learned potential PET-MAD, 64 runs (168 atoms): 2,210 to 6,397 s each on 4 vCPUs (AMD EPYC, Intel Xeon).", "r²SCAN relaxation, 126 runs (168 atoms): 108 to 1,826 s each on 16 vCPUs (AMD EPYC, Intel Xeon).", "HSE06 single point, 4 runs (168 atoms): 455 to 894 s each on 16 vCPUs (AMD EPYC, Intel Xeon)."]}